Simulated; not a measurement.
{"formula": "CoReF6", "space_group": "R-3", "property": "relaxed structure and formation energy", "method": {"name": "r²SCAN+U (U = 2.3 eV on Co)", "program": "dft", "known_error": "On oxides and halides with a U in our tests, it missed measured formation enthalpies by 0.03 eV per atom and volumes by 1% on average. Its competing phases and elements may have used any of our builds. Put on one zero, their energies agreed within 0.13 meV per atom in nine of ten, but about one magnetic run in fifty ended in another state."}, "notes": ["A learned potential took the relaxation's first steps, and DFT finished it. No distortion of lower symmetry was looked for, except any that an order of spins or orbitals brings, so the crystal may be unstable against one.", "The values with spin–orbit coupling rest on a further run, with no atom moved and the spins started along c. All the others leave it out.", "The hull is built from a list of measured and predicted phases of these elements, in the same method. Most of those were relaxed by a learned potential and then loosely by DFT, which in a few left the potential's cell as it was.", "The energies of the metals with a U, and of O₂, F₂ and Cl₂, each have a shift that is fitted to measured formation enthalpies.", "In our tests on fluorides of Cr and Co, the method favoured the metal's higher valence by about 0.2 eV per metal atom, which bears on the energy above the hull.", "The formation energy is relative to Co's fitted energy, hcp Re and F₂'s fitted energy.", "Our list of phases has no other structure of this formula, so none was compared.", "With spin–orbit coupling a gap in r²SCAN+U is usually too narrow, so it needn't be nearer the real one than the gap without.", "The magnetic orders were compared without spin–orbit coupling, which is strong on Re, and can change which is lowest.", "r²SCAN+U can choose the wrong magnetic order, or give one to a crystal that really has none."], "caution": "Some of these results are doubtful; see the notes after them.", "structure": {"cell": {"a": 5.101, "c": 13.812}, "sites": [["Co", "3a", 0, 0, 0], ["Re", "3b", 0, 0, 0.5], ["F", "18f", 0.0083, 0.3665, 0.2487]], "relaxed_in": "r²SCAN+U (U = 2.3 eV on Co)", "before_relaxation": {"source": "a calculated one, made by putting other elements into a structure from the Materials Project or the Crystallography Open Database and relaxing it with the learned potential PET-OMat", "space_group": "R-3", "cell": {"a": 5.211, "c": 14.147}, "sites": [["Co", "3a", 0, 0, 0], ["Re", "3b", 0, 0, 0.5], ["F", "18f", 0.0066, 0.3783, 0.2486]]}}, "values": {"formation_energy_eV_per_atom": -2.354, "energy_above_hull_meV_per_atom": 0, "band_gap_eV": 2.53, "gap_is_direct": false, "least_direct_gap_eV": 2.83, "density_g_per_cm3": 5.75, "volume_Å3_per_atom": 12.97, "magnetic_order": "ferrimagnetic", "kind_of_order_is_decided_in_this_method": true, "net_moment_μB_per_formula_unit": 0.0, "formation_energy_with_spin_orbit_eV_per_atom": -2.345, "band_gap_with_spin_orbit_eV": 2.2, "dimensions_of_bonding": 3, "is_polar": false, "nearest_neighbours_Å": {"Re–F": 1.96, "Co–F": 2.03}, "neighbours": {"Co": "6 F at 2.03 Å [CoF₆ octahedron]", "Re": "6 F at 1.96 Å [ReF₆ octahedron]", "F": "1 Re at 1.96 Å and 1 Co at 2.03 Å (Re–F–Co 139°)"}, "shortest_distances_of_other_pairs_Å": {"Co–Re": 3.74}, "lowest_mixture_of_other_formulas": [{"formula": "ReF4", "space_group": "P-1", "share_of_atoms": 0.625, "formation_energy_eV_per_atom": -2.295, "structure_is_from": "our own calculations"}, {"formula": "CoF2", "space_group": "P4_2/mnm", "share_of_atoms": 0.375, "formation_energy_eV_per_atom": -2.363, "structure_is_from": "the Materials Project"}], "energy_above_that_mixture_meV_per_atom": -33}, "notes_on_the_results": {"notes": ["Through its 6 F, Co shares corners with 6 Re. Through its 6 F, Re shares corners with 6 Co.", "The relaxed crystal is itself among the listed phases, one from our own calculations.", "Occupations of the d shells' natural orbitals, out of 1 for each spin, with U = 2.3 eV on Co: Co, majority 1.00 × 3, 0.99 × 2 and minority 1.00 × 2, 0.08 × 2, 0.04.", "The electrons with a U may settle in several states, and this is the lowest that a search found in this cell.", "The band gap runs from the top of the valence bands at the zone-boundary point k = (0, 0.5, 1) in the spin of the negative moments to the bottom of the conduction bands at the zone-boundary point k = (0, 0.5, 1) in the other. The least direct gap within one spin lies at the zone-boundary point k = (0, 0.5, 1). Here k is in the reciprocal axes of the conventional cell.", "The crystal has moments on Re, which has no U, and in our tests on such compounds the gap in r²SCAN+U was typically a third of HSE06's."]}, "run_times": {"relaxation_and_ground_state": ["r²SCAN+U single point (8 atoms, 98 k-points, spin-polarised): 25 s on 4 vCPUs (Intel Xeon).", "r²SCAN+U search for the lowest filling of the orbitals, 2 runs (8 atoms, 3×3×3 k-mesh, spin-polarised, light settings): 11 to 37 s each on 4 vCPUs (Intel Xeon).", "r²SCAN+U single point, 12 runs: from 9 s (8 atoms, 98 k-points, light settings) to 39 s (8 atoms, 432 k-points, spin-polarised) on 4 vCPUs (Intel Xeon), summing to 3.5 min.", "r²SCAN+U single point, 5 runs (spin-polarised, light settings): from 5 s (16 atoms, 64 k-points) to 17 s (32 atoms, 32 k-points) on 16 vCPUs, summing to 48 s.", "r²SCAN+U relaxation, 2 runs (8 atoms, 98 k-points, spin-polarised, 7 steps): 22 to 29 s each on 4 vCPUs (Intel Xeon).", "r²SCAN+U single point with band energies (8 atoms, 432 k-points, bands at 91 k-points, spin-polarised): 13 s on 16 vCPUs (Intel Xeon).", "r²SCAN+U single point with band energies, 2 runs (8 atoms, spin-polarised): 12 s (4×4×4 k-mesh, bands at 14 k-points) and 26 s (432 k-points, bands at 22 k-points) on 4 vCPUs (Intel Xeon).", "r²SCAN+U+SOC single point with band energies (8 atoms, 4×4×4 k-mesh, bands at 14 k-points): 25 s on 4 vCPUs (Intel Xeon).", "r²SCAN+U+SOC single point with band energies (8 atoms, 4×4×4 k-mesh, with a search for the band edges over many further k-points): 11 s on 16 vCPUs (Intel Xeon).", "Together these used 46 vCPU-minutes."]}}